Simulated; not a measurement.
{"formula": "La6GeSi2", "space_group": "Immm", "property": "magnetic ground state among collinear orders", "method": {"name": "r²SCAN", "program": "dft", "known_error": "On metals with no moment on V to Ni or in an f shell in our tests, it told rightly whether a magnet has a net moment or is an antiferromagnet in 4 of 7, gave moments to 7 of 18 that have no magnetic order, and made weak magnets' moments several times too large. Its competing phases and elements may have used any of our builds. Put on one zero, their energies agreed within 0.13 meV per atom in nine of ten, but about one magnetic run in fifty ended in another state."}, "notes": ["The moments are spins alone, and a site's is that within a sphere whose radius is about 0.4 of its atom's shortest bond.", "A label such as La1 counts that element's sites, in the structure's order.", "The polarisation is averaged over about 0.1 eV."], "caution": "Some of these results are doubtful; see the notes after them.", "structure": {"cell": {"a": 9.788, "b": 10.279, "c": 10.678}, "sites": [["La", "8l", 0, 0.1994, 0.2425], ["La", "8m", 0.2854, 0, 0.3225], ["La", "8n", 0.2652, 0.1822, 0], ["Ge", "2a", 0, 0, 0], ["Ge", "2c", 0.5, 0.5, 0], ["Si", "4g", 0, 0.3805, 0], ["Si", "4j", 0.5, 0, 0.1112]], "relaxed_in": "r²SCAN", "starting_structure": "a calculated one from the Alexandria database"}, "values": {"magnetic_order": "ferromagnetic", "kind_of_order_is_decided_in_this_method": false, "net_moment_μB_per_formula_unit": 1.28, "magnetisation_T": 0.056, "site_moments_μB": {"La1": 0.13, "La2": 0.06, "La3": 0.11, "Ge2": -0.07}, "spin_polarisation_at_fermi_level_percent": 24, "list_of_orders": [{"order": "parallel spins", "energy_meV_per_magnetic_atom": 0}, {"order": "no moments", "energy_meV_per_magnetic_atom": 2.3}]}, "ground_state": {"method": "r²SCAN", "program": "dft", "energy_above_hull_meV_per_atom": 55}, "notes_on_the_results": {"notes": ["By their coarse meshes of k-points, the list's energies can be several meV off.", "The magnetic order is undecided, since the lowest states are too close to rank with confidence. One of them has no moments, and the values are for another. DFT often gives a metal weak moments that the real one lacks, so this one's may not be real.", "No state is clearly lower than this one, of those found from eight collinear starts. The list's distances and energies, per magnetic atom, are from rougher runs with fewer k-points, on the structure relaxed from parallel spins. With the two compared states relaxed and with the full k-points, the best other state lies 0.3 meV per magnetic atom higher. One rougher run, whose opposed spins are slight within the atomic spheres, ended 0.5 meV per magnetic atom below parallel spins, and isn't counted among the other states. The atoms that count as magnetic here are 2/3 of the La."]}}